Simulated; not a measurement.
{"formula": "GdBr2F", "space_group": "P6_3/mmc", "property": "electric field gradients and quadrupole couplings", "method": {"name": "r²SCAN+rVV10", "program": "dft", "known_error": "In our tests on 74 crystals, none a known magnet or with a U, 83 quadrupole couplings lay typically 10% from the measured ones, but small ones can be far off, and in four salts with nearly degenerate d orbitals Fe's Mössbauer splittings were mostly 1.6 to 3 times too large."}, "notes": ["The gradients are for atoms at rest. Vzz is the tensor's principal value of largest size. A coupling is the size of eQVzz/h, for the isotope's tabulated quadrupole moment Q (Stone, IAEA, INDC(NDS)-0833, 2021).", "Spin–orbit coupling is left out, which can move the gradients at and beside Gd. In our tests it moved some heavy elements' by next to nothing, and Bi's in Bi₂Se₃ by over half.", "The gradient at Gd is less sure than the known error says: in our tests on three metals, Gd's was 0.4 to 1.6 times the measured one.", "The gradients are those of the magnetic state, whose order, uneven filling of the orbitals or slight distortion can give a site a gradient or an asymmetry that the structure's symmetry forbids. Where it makes a site's atoms differ, the largest is given. An NQR line leaves out the hyperfine field of that order, which would split it.", "The remaining notes are on the crystal's structure and ground state.", "The gap of a halide in r²SCAN+rVV10 is typically 25 to 35% too narrow, by our tests.", "r²SCAN+rVV10 can choose the wrong magnetic order, or give one to a crystal that really has none."], "caution": "The crystal's structure or ground state is in some doubt; see the notes after the results.", "structure": {"cell": {"a": 4.011, "c": 13.957}, "sites": [["Gd", "2b", 0, 0, 0.25], ["Br", "4f", "1/3", "2/3", 0.6117], ["F", "2c", "1/3", "2/3", 0.25]], "relaxed_in": "r²SCAN+rVV10", "starting_structure": "a guess, made by putting other elements into another crystal's structure, and relaxing or resizing it with learned potentials"}, "values": {"sites": {"Gd": {"Vzz_1e21_V_per_m2": 15.6, "asymmetry": 0.0, "isotope": "155Gd", "quadrupole_coupling_size_MHz": 480, "highest_NQR_line_MHz": 240}, "Br": {"Vzz_1e21_V_per_m2": 1.76, "asymmetry": 0.0, "Vzz_axis": "along c", "isotope": "79Br", "quadrupole_coupling_size_MHz": 13.1, "highest_NQR_line_MHz": 6.57}, "F": {"Vzz_1e21_V_per_m2": -6.32, "asymmetry": 0.0}}}, "ground_state": {"method": "r²SCAN+rVV10", "program": "dft", "energy_above_hull_meV_per_atom": 0, "magnetic_order": "ferromagnetic", "kind_of_order_is_decided_in_this_method": false}, "notes_on_the_results": {"notes": ["By Löwdin's projections, Br's p orbital along the axis of Vzz holds 1.78 electrons, and the two across it 1.80 each on average. These counts move charge from anions to cations, so they compare only between sites with like neighbours, and to about 0.03 electron. In our tests an imbalance of under 0.2 electron followed the gradient poorly.", "The remaining notes are on the crystal's structure and ground state.", "The magnetic order is undecided, since the lowest states are too close to rank with confidence."]}, "run_times": {"this_property": ["r²SCAN+rVV10 single point with electric field gradients (8 atoms, 243 k-points, spin-polarised): 71 s on 4 vCPUs (Intel Xeon).", "r²SCAN+rVV10 single point (8 atoms, 243 k-points, spin-polarised): 73 s on 4 vCPUs (Intel Xeon).", "Together these used 9.6 vCPU-minutes."]}}